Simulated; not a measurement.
{"series": "Loss of a proton from Sc(III) with n × fluoride, at a net charge of +3 − n", "what_changes": "the number of ligands, n", "about": "These values are gathered from the members' own records, and the series may have further members that aren't given here. A pair of members is compared in the methods that have both. The methods disagree on it if two put it in opposite orders, each by more than any stated margin, and it's otherwise too close to tell if one is within that margin. Signs are counted likewise. A percentage is null where the mean size is within the margin. Agreement between methods doesn't show that they're right.", "quantities": [{"quantity": "pKa, with 12 outer waters", "methods_and_checks": ["Single points in def2-TZVPD and SMD water, with any CCSD(T) in a local approximation (DLPNO) and near its basis limit, on B3LYP-D4's structures and vibrations of the lowest forms that a learned potential proposed, at 25 °C. Any CCSD(T) has ωB97M-V's outer waters. All methods share their arrangements, which scatter by about 6 kJ/mol a solute, so small differences between members may be chance. Against 183 pKa values of complexes and oxoacids that were measured, or follow from measured constants, ωB97M-V's values with 12 outer waters were 1.6 powers of ten off on average (26% of their mean size), with a mean error of −0.3. The other methods' average misses were: PBE0-D3(BJ) 2.2, r²SCAN-D4 2.6, CCSD(T) 2.1 (on 81). Between like-charged cases that differ only in the ion or the ligand, the 1548 changes were off by 55% of their measured mean size, and 90% of the 1221 of a power of ten or more had the right sign. Within one oxidation state, the 563 changes were off by 80% of their measured mean size, and 85% of the 362 of a power of ten or more had the right sign. The check of ωB97M-V, whose marks were 2 powers of ten, 50% and 85%, was missed. "], "members": [{"member": "n = 1", "note": "[ScF(H₂O)₅]²⁺ ⇌ [ScF(OH)(H₂O)₄]⁺ + H⁺.", "ωB97M-V": 1.8, "PBE0-D3(BJ)": 1.1, "r²SCAN-D4": -0.2, "CCSD(T)": 2.5}, {"member": "n = 2", "note": "[ScF₂(H₂O)₄]⁺ ⇌ [ScF₂(OH)(H₂O)₃] + H⁺.", "ωB97M-V": 11.0, "PBE0-D3(BJ)": 10.1, "r²SCAN-D4": 8.9, "CCSD(T)": 11.7}, {"member": "n = 3", "note": "[ScF₃(H₂O)₃] ⇌ [ScF₃(OH)(H₂O)₂]⁻ + H⁺.", "ωB97M-V": 7.1, "PBE0-D3(BJ)": 6.0, "r²SCAN-D4": 5.2, "CCSD(T)": 7.6}], "agreement": {"margin": 0.5, "all methods": {"on_each_member's_sign": {"agree": 2, "disagree": 0, "too_close_to_tell": 1}, "on_each_pair's_order": {"agree": 3, "disagree": 0}}, "PBE0-D3(BJ) against ωB97M-V": {"on_each_member's_sign": {"agree": 3, "disagree": 0}, "on_each_pair's_order": {"agree": 3, "disagree": 0}, "mean_difference": -0.9, "mean_absolute_difference_as_percent_of_the_mean_size": 13.6, "mean_absolute_difference_in_changes_between_members_as_percent_of_their_mean_size": 4.3}, "r²SCAN-D4 against ωB97M-V": {"on_each_member's_sign": {"agree": 2, "disagree": 0, "too_close_to_tell": 1}, "on_each_pair's_order": {"agree": 3, "disagree": 0}, "mean_difference": -2.0, "mean_absolute_difference_as_percent_of_the_mean_size": 30.2, "mean_absolute_difference_in_changes_between_members_as_percent_of_their_mean_size": 2.2}, "CCSD(T) against ωB97M-V": {"on_each_member's_sign": {"agree": 3, "disagree": 0}, "on_each_pair's_order": {"agree": 3, "disagree": 0}, "mean_difference": 0.633, "mean_absolute_difference_as_percent_of_the_mean_size": 9.5, "mean_absolute_difference_in_changes_between_members_as_percent_of_their_mean_size": 2.2}}}, {"quantity": "pKa, with no outer waters", "methods_and_checks": ["Single points in def2-TZVPD and SMD water, with any CCSD(T) in a local approximation (DLPNO) and near its basis limit, on B3LYP-D4's structures and vibrations of the lowest forms that a learned potential proposed, at 25 °C. Each species' form was chosen by ωB97M-V, allowing for outer waters, and so needn't be its lowest without them, or in another method. Against 184 pKa values of complexes and oxoacids that were measured, or follow from measured constants, ωB97M-V's values with no outer waters were 3.7 powers of ten off on average (61% of their mean size), with a mean error of −1.6. The other methods' average misses were: PBE0-D3(BJ) 3.7, r²SCAN-D4 3.6, LC-ωPBE-D3(BJ) 3.8, CCSD(T) 4.3 (on 98). Between like-charged cases that differ only in the ion or the ligand, the 1583 changes were off by 91% of their measured mean size, and 87% of the 1256 of a power of ten or more had the right sign. Within one oxidation state, the 564 changes were off by 118% of their measured mean size, and 85% of the 363 of a power of ten or more had the right sign. The check of ωB97M-V, whose marks were 2 powers of ten, 50% and 85%, was missed. "], "members": [{"member": "n = 1", "note": "[ScF(H₂O)₅]²⁺ ⇌ [ScF(OH)(H₂O)₄]⁺ + H⁺.", "ωB97M-V": 1.2, "PBE0-D3(BJ)": 3.4, "r²SCAN-D4": 1.8, "LC-ωPBE-D3(BJ)": 4.0, "CCSD(T)": 3.6}, {"member": "n = 2", "note": "[ScF₂(H₂O)₄]⁺ ⇌ [ScF₂(OH)(H₂O)₃] + H⁺.", "ωB97M-V": 4.4, "PBE0-D3(BJ)": 6.9, "r²SCAN-D4": 5.5, "LC-ωPBE-D3(BJ)": 7.3, "CCSD(T)": 6.7}, {"member": "n = 3", "note": "[ScF₃(H₂O)₃] ⇌ [ScF₃(OH)(H₂O)₂]⁻ + H⁺.", "ωB97M-V": 8.7, "PBE0-D3(BJ)": 11.6, "r²SCAN-D4": 10.3, "LC-ωPBE-D3(BJ)": 11.7, "CCSD(T)": 10.9}], "agreement": {"margin": 0.5, "all methods": {"on_each_member's_sign": {"agree": 3, "disagree": 0}, "on_each_pair's_order": {"agree": 3, "disagree": 0}}, "PBE0-D3(BJ) against ωB97M-V": {"on_each_member's_sign": {"agree": 3, "disagree": 0}, "on_each_pair's_order": {"agree": 3, "disagree": 0}, "mean_difference": 2.53, "mean_absolute_difference_as_percent_of_the_mean_size": 53.1, "mean_absolute_difference_in_changes_between_members_as_percent_of_their_mean_size": 9.3}, "r²SCAN-D4 against ωB97M-V": {"on_each_member's_sign": {"agree": 3, "disagree": 0}, "on_each_pair's_order": {"agree": 3, "disagree": 0}, "mean_difference": 1.1, "mean_absolute_difference_as_percent_of_the_mean_size": 23.1, "mean_absolute_difference_in_changes_between_members_as_percent_of_their_mean_size": 13.3}, "LC-ωPBE-D3(BJ) against ωB97M-V": {"on_each_member's_sign": {"agree": 3, "disagree": 0}, "on_each_pair's_order": {"agree": 3, "disagree": 0}, "mean_difference": 2.9, "mean_absolute_difference_as_percent_of_the_mean_size": 60.8, "mean_absolute_difference_in_changes_between_members_as_percent_of_their_mean_size": 2.7}, "CCSD(T) against ωB97M-V": {"on_each_member's_sign": {"agree": 3, "disagree": 0}, "on_each_pair's_order": {"agree": 3, "disagree": 0}, "mean_difference": 2.3, "mean_absolute_difference_as_percent_of_the_mean_size": 48.3, "mean_absolute_difference_in_changes_between_members_as_percent_of_their_mean_size": 2.7}}}]}